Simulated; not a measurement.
{"formula": "AgHg2BS4", "space_group": "Pmn2_1", "property": "point defect", "of": {"defect": "S vacancy", "site": ["S", "4b", 0.2088, 0.6784, 0.5848]}, "method": {"name": "HSE06 supercell at one k-point, with the atoms held where r²SCAN left them after a search in PBEsol, and corrected for its size", "program": "VASP 6.6.1, with our DFT code for the band gap and the permittivities, and pydefect 0.10.1 for the correction", "known_error": "Seven anion vacancies' levels were 0.5 eV from measured ones on average."}, "notes": ["The remaining notes are on the crystal's structure and ground state.", "r²SCAN puts Cu's and Ag's filled d levels too high, so such a compound's gap is typically 0.6 to 1.1 eV too narrow, and can close."], "caution": "Some of these results are doubtful; see the notes after them.", "structure": {"cell": {"a": 7.796, "b": 6.621, "c": 6.456}, "sites": [["Ag", "2a", 0, 0.148, 0], ["Hg", "4b", 0.2432, 0.2992, 0.4694], ["B", "2a", 0, 0.8108, 0.4944], ["S", "2a", 0, 0.0816, 0.6084], ["S", "2a", 0, 0.8099, 0.1947], ["S", "4b", 0.2088, 0.6784, 0.5848]], "relaxed_in": "r²SCAN", "starting_structure": "a calculated one from the Alexandria database"}, "values": {"host_band_gap_eV": 1.64, "stable_charges": null, "transition_levels": [{"charges": "+2/0", "above_valence_band_eV": null, "below_conduction_band_eV": null}]}, "ground_state": {"method": "r²SCAN", "program": "our DFT code", "energy_above_hull_meV_per_atom": 29, "magnetic_order": "none"}, "notes_on_the_results": {"notes": ["Charges from +2 to −2 were calculated, in a supercell of 64 atoms whose images lie 12.1 Å apart. There, at one mean-value k-point, away from Γ, VASP relaxed 15 defect structures with PBEsol, and then, with r²SCAN, the best at each charge that the defect held. A relaxation stops, often at its first step in the second functional, once it is predicted to gain under 4 meV more in the first or 8 meV in the second, and that gain is counted. One that runs out of steps may have up to 50 meV left. The size correction (after Kumagai and Oba) uses a static permittivity of 14 to 23 by axis. Of three sites it is on the one that is lowest at a charge of +2, by 0.17 and 0.46 eV in PBEsol. Its other charges were started only there, and on another site its levels may differ.", "VASP then ran HSE06 on five of the defect's structures and on the perfect cell, with the atoms held. Those are the states that were stable in r²SCAN or might become so, and the hybrid hasn't tested any other charge. The valence-band top is the perfect cell's highest level, moved by r²SCAN's step from its k-point to the true top, and the gap of 1.6 eV is HSE06's by our DFT code. These values leave out spin–orbit coupling, which narrows the ground state's gap by 0.02 eV.", "As the Fermi level rises through the gap, the defect's charge seems to go from +2 to 0. (+2/0) isn't settled: at a charge of +1, not every starting structure settled in the search for a distortion that traps its electron. Whatever that state's energy, the charges +2 and 0 cross 0.81 eV above the valence-band top and 0.83 eV below the conduction-band bottom. The charge of 0 may not be stable at all, since the state at a charge of +1 may lie lower. No negative state was found to be stable in the gap.", "Counting from the valence-band top, the study from r²SCAN's energies, in the same gap, has (+2/0) unsettled at 0.71 eV.", "At a charge of +2, its nearest B (at first 1.94 Å away) moves about 0.65 Å outwards. At a charge of 0, one S atom nearby moves 3.2 Å, into the empty site (so that the vacancy is then on that atom's site), and then has 1 B at 1.83 Å, 1 Ag at 2.60 Å and 1 Hg at 2.68 Å.", "Not every starting structure settled in the search for a distortion that traps an electron at a charge of +2, so a lower state at a charge of +1 may have been missed.", "These further numbers aren't settled. By HSE06's own states, at +2, +1, 0, −1 and −2, (+2/+1) lies 0.55 eV inside the conduction band. The energy of so spread an electron depends on the cell. At its one k-point, the perfect crystal's lowest empty level lies 1.01 eV above the conduction-band bottom, and the electron gains up to 0.10 eV by exchange with itself.", "At a charge of 0 the vacancy has moved from the site that is named to a neighbouring one, which may be of another kind. Only the nearest neighbours are listed, so longer bonds may be left out."]}, "run_times": {"this_property": ["Our DFT code, r²SCAN single point (16 atoms, 36 k-points): 16 s on 4 vCPUs (Intel Xeon 6975P-C).", "Our DFT code, HSE06 single point with band energies (16 atoms, 54 k-points, bands at 2 k-points): 3.2 min on 16 vCPUs (AMD EPYC).", "Our DFT code, r²SCAN single point with band energies (16 atoms, 64 k-points, bands at 4 k-points): 21 s on 4 vCPUs (AMD EPYC).", "Our DFT code, r²SCAN DFPT Γ-point phonons, permittivity and Born charges with their ground state (16 atoms, 72 k-points, 294-point k-mesh for the density and further k-points of its own for the field's response): 2.9 min on 16 vCPUs (AMD EPYC).", "Our DFT code, r²SCAN DFPT Γ-point phonons with their ground state (16 atoms, 256 k-points): 3.3 min on 16 vCPUs (AMD EPYC).", "pydefect, finite-size charge corrections, 24 runs: 2 to 4 s each on 4 vCPUs, summing to 60 s.", "Its runs, timed or not, include those on the perfect crystal, and the semilocal search for the defect's structures."]}}